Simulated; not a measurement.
{"formula": "Mg3Fe2O5", "space_group": "P-1", "property": "magnetic ordering temperature, exchange couplings and magnons", "method": {"name": "r²SCAN linear response, with a classical Monte Carlo", "program": "The DFT code and UppASD 6.0.2"}, "notes": ["These values belong to the calculated collinear order, which may well not be the real one, and another order would have others.", "The spins are turned slightly, with all the electrons free to relax, and the energy is mapped on E = −Σ J e·e over pairs of unit vectors, so a positive J favours parallel spins.", "The response leaves out the U with which the crystal was relaxed.", "The model leaves out anisotropy, which can hold a collinear order against a small gain.", "The Curie–Weiss temperature is much rougher than an ordering temperature, and can have the wrong sign where couplings compete.", "A coupling's neighbours are the number of such pairs that an atom of its first site has, on average.", "With the same couplings, quantum spins S would have mean-field and Curie–Weiss temperatures (S + 1)/S times as large as these classical ones.", "An element's sites are numbered as they come in the structure.", "The remaining notes are on the crystal's structure and ground state.", "The crystal's structure is within 0.1 Å of space group C2/m.", "In our tests on oxides, the gap in r²SCAN with a U missed measured ones by 0.5 eV on average, and was about as often too wide as too narrow.", "r²SCAN+U can choose the wrong magnetic order, or give one to a crystal that really has none.", "With a U, an order of the d orbitals can distort a crystal far more than it really does."], "caution": "Some of these results are doubtful; see the notes after them.", "structure": {"cell": {"a": 4.206, "b": 5.21, "c": 5.233, "alpha": 81.6, "beta": 66.64, "gamma": 66.86}, "sites": [["Mg", "1a", 0, 0, 0], ["Mg", "2i", 0.3992, 0.8032, 0.3953], ["Fe", "2i", 0.1959, 0.4025, 0.2044], ["O", "1d", 0.5, 0, 0], ["O", "2i", 0.1038, 0.186, 0.6112], ["O", "2i", 0.3055, 0.6031, 0.7871]], "relaxed_in": "r²SCAN+U (U = 2.5 eV on Fe)", "starting_structure": "a calculated one from the Materials Project"}, "values": {"neel_temperature_K": null, "mean_field_temperature_K": null, "curie_weiss_temperature_K": 83, "model_keeps_the_order": false, "magnon_bandwidth_meV": null, "mean_spins_with_what_they_induce_μB": {"Fe": 3.93}, "chief_couplings": [{"pair": "Fe–Fe", "distance_Å": 2.98, "neighbours": 1, "spins": "parallel", "J_meV": 26.8}, {"pair": "Fe–Fe", "distance_Å": 3.03, "neighbours": 2, "spins": "half opposed", "J_meV": 21.6}, {"pair": "Fe–Fe", "distance_Å": 4.21, "neighbours": 2, "spins": "opposed", "J_meV": -15.8}, {"pair": "Fe–Fe", "distance_Å": 4.31, "neighbours": 1, "spins": "opposed", "J_meV": -16.6}, {"pair": "Fe–Fe", "distance_Å": 5.25, "neighbours": 8, "spins": "38% opposed", "J_meV": {"from": -0.16, "to": 0.22}}]}, "ground_state": {"method": "r²SCAN+U", "program": "dft", "energy_above_hull_meV_per_atom": 16, "magnetic_order": "antiferromagnetic"}, "notes_on_the_results": {"notes": ["In this calculation it is an insulator. The moment on O2 (0.11 μB) counts as induced, and not as a spin. Induced moments are by Hirshfeld's partitioning.", "All of one atom's couplings add up to: Fe +75.6 meV. In such a sum each counts as positive where it favours this order. The model fades them out between 7 and 14 Å, and each sum is of the faded ones, though the chief couplings are given whole. In the model, parallel spins lie 27 meV per spin above this order, with the structure held.", "Cooled in UppASD, the model ends in a spiral or canted state, 3.7 meV per spin below this order. That gain is 8.8% of the cooled state's energy. In that state the Fe–Fe pairs at 3.03 Å that are opposed in this order have a mean cosine of +0.31, and the Fe–Fe pairs at 3.03 Å that are parallel in this order have a mean cosine of +0.31.", "In a classical Monte Carlo (UppASD) the cooled state orders at 168 K, against 319 K in mean field. Since that state isn't the collinear order that was calculated, neither of its temperatures is given as a value. Couplings from small turns may not hold so far from the calculated order, so they suggest only that turning some spins would lower it.", "The response is on a k-mesh of 160 points, with a smearing of 0.05 eV.", "For Cr, Mn, Fe and Ni, r²SCAN's couplings are usually too strong (judging by Alaei et al., arXiv:2504.15764). Classical spins order too low, which partly hides that in the temperature.", "The remaining notes are on the crystal's structure and ground state.", "The crystal's relaxation began in space group C2/m with 10 atoms in the primitive cell, and didn't keep that symmetry.", "Learned potentials relaxed some other structures of this formula and put them higher, and DFT didn't calculate them, so one may still be lower.", "The lowest calculated mixture of competing phases rests on the fitted energy of Fe, with which that metal's compounds are usually off by 0.1 eV for each of its atoms, and seldom by over 0.3. Alloys and other metal-rich compounds of Fe are left out in r²SCAN+U, and one of them might lower the mixture."]}, "run_times": {"this_property": ["r²SCAN single point (20 atoms, 84 k-points, spin-polarised, light settings): 20 s on 16 vCPUs (Intel Xeon).", "r²SCAN single point with exchange couplings (20 atoms, 160 k-points, spin-polarised): 8.9 min on 16 vCPUs (Intel Xeon).", "UppASD, classical Heisenberg Monte Carlo temperature scan with the model's ground state (4 spins and 462 couplings per cell, supercells of some thousands of spins): 2.0 min on 2 vCPUs (AMD EPYC).", "Together these used 2.5 vCPU-hours."]}}